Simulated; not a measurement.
{"film": "amorphous In–Ga–Zn oxide (In:Ga:Zn = 5:1:3)", "defect": "an oxygen vacancy", "method": "Plane-wave PAW DFT in VASP 6.6.1, with the potentials In_d, Ga_d_GW, Zn, O and H, at 450 eV, in a periodic amorphous cell of about 72 metal atoms, made self-consistent at the one k-point (¼, ¼, ¼). Each run begins with a rough one in PBEsol, which in a charged cell gives a BRMIX warning, as it starts from neutral atoms. Every run is a single point at a structure that r²SCAN relaxed in our DFT code, in a cell that a learned potential had quenched. A defect's structure is a minimum from a search about one site. It needn't be the lowest there, nor its charge the stable one. The cell has one defect for about 100 O, and a uniform background cancels any charge. Its O are matched to the perfect film's by the least movement, which also names any vacant site, and a distance from the defect is from the nearest of that site and its H. r²SCAN and LAK are meta-GGAs, and HSE06 is a screened hybrid. A quadrupole coupling, as NMR sees it, is C_Q = eQV_zz/h, where V_zz is the largest principal value in size of the electric field gradient at the nucleus, with the atoms at rest and no spin. η is that tensor's asymmetry, from 0 to 1, and near 1 the sign of C_Q means little. Q is 2.85783 for ²H, −25.58 for ¹⁷O, 772 for ¹¹⁵In, 107 for ⁷¹Ga and 122 for ⁶⁷Zn, in mb (Pyykkö, Mol. Phys. 116, 1328, 2018), the last good to 8%. The cores are frozen, so their polarisation is left out. The atoms described are any H, any hydroxyl's O, the nearest metal to any H on metal and, where electrons are trapped, the nearby metal or pair of metals whose spheres gain most s electrons in r²SCAN. Beside an H, those must also match the metals that hold the electrons in our DFT code. If that leaves no O or no metal, the most changed one is added, which is that within 4 Å whose 1s level the defect moves most, up or down. In, Ga and Zn count as bonded to O within 2.65, 2.35 and 2.5 Å, and to H within 2.45, 2.2 and 2.25, and H to O within 1.3.", "film's_making": "The film is modelled by 6 cubic, periodic and stoichiometric cells of 168 atoms, with no surface and no hydrogen of their own. A learned potential cooled each from a melt, at 10 K/ps from 1,900 to 700 K, at no pressure. 2 more of this film's cells were dropped for beginning to crystallise. r²SCAN relaxed the cells to zero pressure, though a cube keeps a shear stress of about 1 GPa, and aged them: it put a vacancy (neutral, and +2) or a proton at each O, or a hydride beside each metal atom, relaxed, undid that and relaxed again, and kept any form that was over 0.04 eV lower with no O–O or metal–metal bond. A wider search can still find lower ones. A sputtered or ALD film isn't made so, and its structure may differ.", "known_errors": "Against PySCF's r²SCAN with all electrons in 11 small molecules, the gradients at In, Ga and Zn were on average 10 to 12% too small with the usual potentials, and 2 to 4% with semicore ones, which free the next s and p shells. With either they were about 4% too small at O, and 3% too large at H. In four cells of amorphous InGaZnO₄, semicore potentials raised In's by 10%, Ga's by 9% and Zn's by 4%. No value here is corrected for that. In five defects' cells with the usual potentials, a cutoff of 600 eV or four k-points moved an element's in r²SCAN by under 1% on average. No larger cell was tried, and no second code has repeated a film.", "lab_check": "Against seven measured couplings of Zn, Ga and O in crystalline oxides and hydroxides, r²SCAN's median miss was 20%, which misses our bar of 15%, LAK's 20% and HSE06's 18%. r²SCAN's were 20 to 26% too small at three Ga, 43% at the one Zn, and up to 17% too large at three O. With semicore potentials, which we tried afterwards, its median miss was 18%. We found none at In or H, or in a film.", "series": "Quadrupole couplings: oxygen vacancies in amorphous In–Ga–Zn oxide (In:Ga:Zn = 5:1:3)", "cell": {"name": "cell 5, site 89", "atoms_with_no_defect": "In40 Ga8 Zn24 O96", "side_Å": 12.97, "film's_density_g/cm³": 6.31}, "charge": "0", "metals_about_the_vacant_site_in_the_perfect_film": "In2Zn2", "atoms_within_4_Å_of_the_defect_or_described_below,_by_their_numbers_in_this_cell,_xyz_in_Å": "the vacant site: 0.00 0.00 0.00; Zn 66: -0.12 1.33 -0.79; Zn 58: -0.90 -1.21 -0.85; In 5: -0.50 -0.15 1.95; In 23: 1.91 -1.33 0.20; O 92: 0.14 -2.50 0.27; O 163: 1.48 -0.92 2.31; O 108: 1.94 1.63 1.77; O 116: 0.04 1.45 -2.79; O 147: 1.41 2.69 -0.90; O 148: -1.69 2.61 -0.64; O 154: -2.20 -1.45 1.79; O 129: 3.17 0.25 -0.45; O 162: -2.01 1.40 2.16; Ga 40: 2.72 1.94 0.16; O 80: -0.54 -2.05 -2.64; O 103: -2.83 -1.66 -1.10; Ga 44: -2.90 1.90 0.58; O 150: 2.48 -2.05 -1.82; In 18: -0.40 -0.27 -3.88; Zn 52: -2.09 2.19 -2.58", "about_this_form": ["This form is a minimum in r²SCAN, but not in HSE06. Relaxing it in HSE06 in our DFT code led to another structure, with a move of 0.5 Å. All values here, HSE06's included, are at r²SCAN's structure."], "nuclei": [{"nucleus": "¹⁷O of atom 92", "is": "the most changed O within 4 Å", "neighbours_(and_how_many_O_each_metal_has)": "Zn at 1.99 Å (3 O), In at 2.13 Å (5 O), In at 2.25 Å (6 O), In at 2.41 Å (5 O)", "from_the_defect_Å": 2.51, "in_the_perfect_film": "Zn at 2.00 Å (4 O), In at 2.18 Å (6 O), In at 2.22 Å (6 O), In at 2.25 Å (5 O)", "moved_from_there_Å": 0.21, "in_the_perfect_film_in_r²SCAN": {"C_Q_MHz": 4.81, "η": 0.5}, "C_Q_MHz": {"r²SCAN": 5.51, "LAK": 5.13, "HSE06": 5.72}, "η": {"r²SCAN": 0.28, "LAK": 0.28, "HSE06": 0.33}}, {"nucleus": "⁶⁷Zn of atom 66", "is": "a metal with a share of the trapped electrons", "neighbours": "O at 2.01, 2.03 and 2.04 Å; nearest metal Zn at 2.66 Å", "from_the_defect_Å": 1.55, "in_the_perfect_film": "O at 1.91, 1.96, 1.96 and 1.98 Å; nearest metal Zn at 2.73 Å", "moved_from_there_Å": 0.37, "s_electrons_gained_in_r²SCAN": 0.05, "in_the_perfect_film_in_r²SCAN": {"C_Q_MHz": 13.2, "η": 0.6}, "C_Q_MHz": {"r²SCAN": -10.3, "LAK": -11.4, "HSE06": -11.4}, "η": {"r²SCAN": 0.91, "LAK": 0.86, "HSE06": 0.82}}], "other_atoms_within_4_Å": {"columns": "the atom (and its neighbours), its distance from the defect in Å, C_Q in MHz in the perfect film in r²SCAN, the same here in r²SCAN, LAK and HSE06, and η here in r²SCAN", "rows": ["Zn 58 (3 O, was 4 O) 1.73 17.4 -12.3 -12.3 -12.8 0.95", "In 5 (4 O, was 5 O) 2.02 256 194 195 209 0.72", "In 23 (5 O, was 6 O) 2.34 114 -160 -159 -170 0.60", "O 163 (In4) 2.89 2.44 3.10 2.96 3.17 0.78", "O 108 (In2Ga) 3.09 2.77 2.74 2.60 2.88 0.20", "O 116 (In2Zn2) 3.14 2.88 2.30 2.11 2.51 0.26", "O 147 (InGaZn2) 3.17 -2.07 -2.04 -1.96 -2.11 0.48", "O 148 (GaZn3) 3.18 2.88 2.93 2.77 3.05 0.30", "O 154 (In4) 3.19 2.79 2.64 2.43 2.86 0.76", "O 129 (InGaZn2) 3.21 -2.71 -2.85 -2.73 -2.99 0.43", "O 162 (In2GaZn, was InGaZn) 3.27 3.52 2.80 2.55 2.94 0.90", "Ga 40 (4 O) 3.34 -9.8 -9.0 -9.0 -9.5 0.63", "O 80 (In3Zn) 3.38 -1.93 1.96 1.82 2.09 0.82", "O 103 (In2Zn2) 3.46 2.82 2.54 2.48 2.64 0.18", "Ga 44 (4 O) 3.51 -9.2 -8.6 -8.5 -9.0 0.27", "O 150 (In2Zn2) 3.69 -1.22 -1.16 -1.06 -1.30 0.96", "In 18 (5 O) 3.91 242 238 236 248 0.59", "Zn 52 (5 O) 3.98 -17.6 -20.2 -20.4 -20.9 0.79"]}, "run_times": ["r²SCAN ground state, with core levels and field gradients, in VASP, 2 runs (167 to 168 atoms): 733 to 848 s each on 16 vCPUs (AMD EPYC, Intel Xeon).", "LAK ground state, with core levels and field gradients, in VASP (167 atoms): 728 s on 16 vCPUs (AMD EPYC).", "HSE06 ground state, with core levels and field gradients, in VASP (167 atoms): 3,551 s on 16 vCPUs (Intel Xeon)."]}